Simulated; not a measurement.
{"material": "amorphous La₀.₇Ti₀.₃O₁N₀.₄₃ on GaN", "family": "amorphous insulators on GaN and silicon carbide", "design": {"channel": "GaN", "host": "La", "guest": "Ti", "share": 0.3, "nitrogen": 0.3}, "what": "one periodic stack of amorphous La₀.₇Ti₀.₃O₁N₀.₄₃ and GaN(0001), with two interfaces", "formula": "Ga120La28Ti12H18N140O45", "method": "Quenched from the melt with the learned potential PET-MAD, and partly relaxed in r²SCAN with the channel's inner planes held. The barriers use this stack's line-up, HSE06 edges for the channel, and dielectric-dependent PBE0 edges for the vibrating glass. The channel is two mirrored halves, whose backs are capped with hydrogen and face each other across a gap.", "check_against_measurements": {"summary": "Barriers for holes were compared with 18 photoemission values from three groups, mostly of simple oxides on GaN. A change of insulator within one group's values was 0.63 eV off, against 1.03 eV for predicting no change, but among the metal oxides alone it was hardly better than predicting no change. Barriers for electrons failed the same check (1.6 eV off, no better than no change), and oxynitrides, the interface's own dipole and the other properties are unchecked.", "properties": {"barrier for holes": {"bar": "missed, with an error in a change of 0.63 eV, where 0.5 was allowed and predicting no change gives 1.03", "least_change_taken_as_resolved": "0.65 eV"}}, "failed": {"barrier for electrons": "an error in a change of 1.63 eV, against a bar of 0.50 and 1.60 for predicting no change"}}, "known_limit": "Against 12 measured cases on GaN and SiC, ten of this method's conduction edges were within about 0.8 eV, as often high as low. MgO's was about 3 eV too low, and that of an oxide of Al and Ti 1.5 eV too high. So a change in the barrier for electrons between insulators was no better than predicting none.", "caveats": ["By our own rule, a cell is partly crystallised if its cations' strongest Bragg peak is over half a perfect crystal's. Glassy ones have 0.15 to 0.4 of it, and some lie between.", "The hybrid's gaps of these glasses can miss those of real films by about 2 eV either way. Silica's is 9.9 eV against a measured 8.9 (Afanas'ev and Stesmans, 2000), and MgO's barriers on GaN are 2.3 eV for holes and 0.1 for electrons, against a measured 1.2 and 2.8 (Supardan and colleagues, 2019)."], "against_photoemission": "This very pair wasn't compared. In the check's La₂O₃ on GaN, the barrier for holes is 0.97 eV below one group's measured value. Nitrogen moves the valence edge, and this design may miss by another amount.", "quench_ps": 13.8, "partly_crystallised": false, "strongest_bragg_peak_of_the_cations": 0.288, "barriers_ev": {"electrons": 0.262, "holes": 0.191}, "r2scan_gap_at_one_k_point_ev": 1.967, "largest_force_left_ev_angstrom": 0.11, "structure_from_learned_potential": {"lattice_angstrom": [[9.567, 5.524, 0.0], [-9.567, 5.524, 0.0], [0.0, 0.0, 47.406]], "sites_fractional": [["Ga", 0.0008, 0.4925, 0.5907], ["Ga", 0.1602, 0.8283, 0.5826], ["Ga", 0.9967, 0.0043, 0.5948], ["Ga", 0.1743, 0.3375, 0.5945], ["Ga", 0.3307, 0.6828, 0.5901], ["Ga", 0.3455, 0.1605, 0.5922], ["Ga", 0.5026, 0.5048, 0.5911], ["Ga", 0.6585, 0.8355, 0.5941], ["Ga", 0.4937, 0.0134, 0.5931], ["Ga", 0.6701, 0.3433, 0.5931], ["Ga", 0.8457, 0.6703, 0.593], ["Ga", 0.8198, 0.1614, 0.5935], ["N", 0.1579, 0.661, 0.5757], ["N", 0.3264, 0.993, 0.5754], ["N", 0.1753, 0.1684, 0.581], ["N", 0.3356, 0.5109, 0.5794], ["N", 0.5004, 0.8476, 0.5786], ["N", 0.5011, 0.3366, 0.5785], ["N", 0.674, 0.6718, 0.58], ["N", 0.828, 0.9987, 0.5793], ["N", 0.6627, 0.1741, 0.5778], ["N", 0.8373, 0.5019, 0.578], ["N", 0.9992, 0.8403, 0.5775], ["N", 0.9994, 0.324, 0.5794], ["Ga", 0.1655, 0.6641, 0.535], ["Ga", 0.3348, 0.0011, 0.5351], ["Ga", 0.1678, 0.1666, 0.5386], ["Ga", 0.3331, 0.5005, 0.5376], ["Ga", 0.5014, 0.8364, 0.5374], ["Ga", 0.5008, 0.3337, 0.5372], ["Ga", 0.6682, 0.6681, 0.538], ["Ga", 0.8324, 0.9999, 0.5381], ["Ga", 0.6667, 0.1679, 0.5372], ["Ga", 0.8333, 0.4999, 0.5371], ["Ga", 0.9974, 0.8344, 0.5361], ["Ga", 0.9997, 0.3306, 0.5378], ["N", 0.0, 0.5, 0.5236], ["N", 0.1667, 0.8333, 0.5236], ["N", 0.0, 0.0, 0.5236], ["N", 0.1667, 0.3333, 0.5236], ["N", 0.3333, 0.6667, 0.5236], ["N", 0.3333, 0.1667, 0.5236], ["N", 0.5, 0.5, 0.5236], ["N", 0.6667, 0.8333, 0.5236], ["N", 0.5, 0.0, 0.5236], ["N", 0.6667, 0.3333, 0.5236], ["N", 0.8333, 0.6667, 0.5236], ["N", 0.8333, 0.1667, 0.5236], ["Ga", 0.0, 0.5, 0.4823], ["Ga", 0.1667, 0.8333, 0.4823], ["Ga", 0.0, 0.0, 0.4823], ["Ga", 0.1667, 0.3333, 0.4823], ["Ga", 0.3333, 0.6667, 0.4823], ["Ga", 0.3333, 0.1667, 0.4823], ["Ga", 0.5, 0.5, 0.4823], ["Ga", 0.6667, 0.8333, 0.4823], ["Ga", 0.5, 0.0, 0.4823], ["Ga", 0.6667, 0.3333, 0.4823], ["Ga", 0.8333, 0.6667, 0.4823], ["Ga", 0.8333, 0.1667, 0.4823], ["N", 0.1667, 0.6667, 0.4688], ["N", 0.3333, 1.0, 0.4688], ["N", 0.1667, 0.1667, 0.4688], ["N", 0.3333, 0.5, 0.4688], ["N", 0.5, 0.8333, 0.4688], ["N", 0.5, 0.3333, 0.4688], ["N", 0.6667, 0.6667, 0.4688], ["N", 0.8333, 1.0, 0.4688], ["N", 0.6667, 0.1667, 0.4688], ["N", 0.8333, 0.5, 0.4688], ["N", 0.0, 0.8333, 0.4688], ["N", 1.0, 0.3333, 0.4688], ["Ga", 0.1667, 0.6667, 0.4275], ["Ga", 0.3333, 1.0, 0.4275], ["Ga", 0.1667, 0.1667, 0.4275], ["Ga", 0.3333, 0.5, 0.4275], ["Ga", 0.5, 0.8333, 0.4275], ["Ga", 0.5, 0.3333, 0.4275], ["Ga", 0.6667, 0.6667, 0.4275], ["Ga", 0.8333, 1.0, 0.4275], ["Ga", 0.6667, 0.1667, 0.4275], ["Ga", 0.8333, 0.5, 0.4275], ["Ga", 0.0, 0.8333, 0.4275], ["Ga", 1.0, 0.3333, 0.4275], ["N", 0.0, 0.5, 0.414], ["N", 0.1667, 0.8333, 0.414], ["N", 0.0, 0.0, 0.414], ["N", 0.1667, 0.3333, 0.414], ["N", 0.3333, 0.6667, 0.414], ["N", 0.3333, 0.1667, 0.414], ["N", 0.5, 0.5, 0.414], ["N", 0.6667, 0.8333, 0.414], ["N", 0.5, 0.0, 0.414], ["N", 0.6667, 0.3333, 0.414], ["N", 0.8333, 0.6667, 0.414], ["N", 0.8333, 0.1667, 0.414], ["Ga", 0.0, 0.5, 0.3727], ["Ga", 0.1667, 0.8333, 0.3727], ["Ga", 0.0, 0.0, 0.3727], ["Ga", 0.1667, 0.3333, 0.3727], ["Ga", 0.3333, 0.6667, 0.3727], ["Ga", 0.3333, 0.1667, 0.3727], ["Ga", 0.5, 0.5, 0.3727], ["Ga", 0.6667, 0.8333, 0.3727], ["Ga", 0.5, 0.0, 0.3727], ["Ga", 0.6667, 0.3333, 0.3727], ["Ga", 0.8333, 0.6667, 0.3727], ["Ga", 0.8333, 0.1667, 0.3727], ["N", 0.1667, 0.6667, 0.3592], ["N", 0.3333, 1.0, 0.3592], ["N", 0.1667, 0.1667, 0.3592], ["N", 0.3333, 0.5, 0.3592], ["N", 0.5, 0.8333, 0.3592], ["N", 0.5, 0.3333, 0.3592], ["N", 0.6667, 0.6667, 0.3592], ["N", 0.8333, 1.0, 0.3592], ["N", 0.6667, 0.1667, 0.3592], ["N", 0.8333, 0.5, 0.3592], ["N", 0.0, 0.8333, 0.3592], ["N", 1.0, 0.3333, 0.3592], ["H", 0.3333, 1.0, 0.3377], ["H", 0.1667, 0.1667, 0.3377], ["H", 0.3333, 0.5, 0.3377], ["H", 0.5, 0.8333, 0.3377], ["H", 0.6667, 0.6667, 0.3377], ["H", 0.6667, 0.1667, 0.3377], ["H", 0.8333, 0.5, 0.3377], ["H", 0.0, 0.8333, 0.3377], ["H", 1.0, 0.3333, 0.3377], ["Ga", 0.9955, 0.498, 0.9977], ["Ga", 0.2014, 0.8333, 0.9964], ["Ga", 0.0016, 0.9954, 0.0079], ["Ga", 0.1558, 0.3259, 0.9974], ["Ga", 0.3499, 0.6632, 0.0039], ["Ga", 0.3315, 0.167, 0.9964], ["Ga", 0.4928, 0.5174, 0.9996], ["Ga", 0.6499, 0.8351, 0.9978], ["Ga", 0.5181, 0.0016, 0.0009], ["Ga", 0.6598, 0.3307, 0.9992], ["Ga", 0.8332, 0.6692, 0.998], ["Ga", 0.8128, 0.1491, 0.0001], ["N", 0.1717, 0.6587, 0.0126], ["N", 0.3476, 0.0089, 0.0123], ["N", 0.1666, 0.1655, 0.0133], ["N", 0.3175, 0.4827, 0.016], ["N", 0.4983, 0.8363, 0.0174], ["N", 0.4953, 0.3412, 0.0105], ["N", 0.6714, 0.6743, 0.013], ["N", 0.8327, 0.9929, 0.014], ["N", 0.6665, 0.1736, 0.0158], ["N", 0.83, 0.5008, 0.0118], ["N", 0.0132, 0.8312, 0.0104], ["N", 0.987, 0.3237, 0.0111], ["Ga", 0.167, 0.6654, 0.0542], ["Ga", 0.3356, 0.0016, 0.0538], ["Ga", 0.1696, 0.1697, 0.055], ["Ga", 0.3314, 0.4971, 0.0559], ["Ga", 0.5004, 0.8343, 0.0569], ["Ga", 0.4992, 0.3346, 0.0532], ["Ga", 0.6675, 0.6679, 0.0541], ["Ga", 0.8313, 0.999, 0.0555], ["Ga", 0.6664, 0.1678, 0.0558], ["Ga", 0.8327, 0.4994, 0.0537], ["Ga", 0.0018, 0.8302, 0.0544], ["Ga", 0.9986, 0.3324, 0.0534], ["N", 0.0, 0.5, 0.0683], ["N", 0.1667, 0.8333, 0.0683], ["N", 0.0, 0.0, 0.0683], ["N", 0.1667, 0.3333, 0.0683], ["N", 0.3333, 0.6667, 0.0683], ["N", 0.3333, 0.1667, 0.0683], ["N", 0.5, 0.5, 0.0683], ["N", 0.6667, 0.8333, 0.0683], ["N", 0.5, 0.0, 0.0683], ["N", 0.6667, 0.3333, 0.0683], ["N", 0.8333, 0.6667, 0.0683], ["N", 0.8333, 0.1667, 0.0683], ["Ga", 0.0, 0.5, 0.1096], ["Ga", 0.1667, 0.8333, 0.1096], ["Ga", 0.0, 0.0, 0.1096], ["Ga", 0.1667, 0.3333, 0.1096], ["Ga", 0.3333, 0.6667, 0.1096], ["Ga", 0.3333, 0.1667, 0.1096], ["Ga", 0.5, 0.5, 0.1096], ["Ga", 0.6667, 0.8333, 0.1096], ["Ga", 0.5, 0.0, 0.1096], ["Ga", 0.6667, 0.3333, 0.1096], ["Ga", 0.8333, 0.6667, 0.1096], ["Ga", 0.8333, 0.1667, 0.1096], ["N", 0.1667, 0.6667, 0.1231], ["N", 0.3333, 1.0, 0.1231], ["N", 0.1667, 0.1667, 0.1231], ["N", 0.3333, 0.5, 0.1231], ["N", 0.5, 0.8333, 0.1231], ["N", 0.5, 0.3333, 0.1231], ["N", 0.6667, 0.6667, 0.1231], ["N", 0.8333, 1.0, 0.1231], ["N", 0.6667, 0.1667, 0.1231], ["N", 0.8333, 0.5, 0.1231], ["N", 0.0, 0.8333, 0.1231], ["N", 1.0, 0.3333, 0.1231], ["Ga", 0.1667, 0.6667, 0.1644], ["Ga", 0.3333, 1.0, 0.1644], ["Ga", 0.1667, 0.1667, 0.1644], ["Ga", 0.3333, 0.5, 0.1644], ["Ga", 0.5, 0.8333, 0.1644], ["Ga", 0.5, 0.3333, 0.1644], ["Ga", 0.6667, 0.6667, 0.1644], ["Ga", 0.8333, 1.0, 0.1644], ["Ga", 0.6667, 0.1667, 0.1644], ["Ga", 0.8333, 0.5, 0.1644], ["Ga", 0.0, 0.8333, 0.1644], ["Ga", 1.0, 0.3333, 0.1644], ["N", 0.0, 0.5, 0.1779], ["N", 0.1667, 0.8333, 0.1779], ["N", 0.0, 0.0, 0.1779], ["N", 0.1667, 0.3333, 0.1779], ["N", 0.3333, 0.6667, 0.1779], ["N", 0.3333, 0.1667, 0.1779], ["N", 0.5, 0.5, 0.1779], ["N", 0.6667, 0.8333, 0.1779], ["N", 0.5, 0.0, 0.1779], ["N", 0.6667, 0.3333, 0.1779], ["N", 0.8333, 0.6667, 0.1779], ["N", 0.8333, 0.1667, 0.1779], ["Ga", 0.0, 0.5, 0.2191], ["Ga", 0.1667, 0.8333, 0.2191], ["Ga", 0.0, 0.0, 0.2191], ["Ga", 0.1667, 0.3333, 0.2191], ["Ga", 0.3333, 0.6667, 0.2191], ["Ga", 0.3333, 0.1667, 0.2191], ["Ga", 0.5, 0.5, 0.2191], ["Ga", 0.6667, 0.8333, 0.2191], ["Ga", 0.5, 0.0, 0.2191], ["Ga", 0.6667, 0.3333, 0.2191], ["Ga", 0.8333, 0.6667, 0.2191], ["Ga", 0.8333, 0.1667, 0.2191], ["N", 0.1667, 0.6667, 0.2326], ["N", 0.3333, 1.0, 0.2326], ["N", 0.1667, 0.1667, 0.2326], ["N", 0.3333, 0.5, 0.2326], ["N", 0.5, 0.8333, 0.2326], ["N", 0.5, 0.3333, 0.2326], ["N", 0.6667, 0.6667, 0.2326], ["N", 0.8333, 1.0, 0.2326], ["N", 0.6667, 0.1667, 0.2326], ["N", 0.8333, 0.5, 0.2326], ["N", 0.0, 0.8333, 0.2326], ["N", 1.0, 0.3333, 0.2326], ["H", 0.3333, 1.0, 0.2542], ["H", 0.1667, 0.1667, 0.2542], ["H", 0.3333, 0.5, 0.2542], ["H", 0.5, 0.8333, 0.2542], ["H", 0.6667, 0.6667, 0.2542], ["H", 0.6667, 0.1667, 0.2542], ["H", 0.8333, 0.5, 0.2542], ["H", 0.0, 0.8333, 0.2542], ["H", 1.0, 0.3333, 0.2542], ["N", 0.168, 0.8631, 0.7823], ["La", 0.157, 0.6107, 0.7078], ["N", 0.1785, 0.6122, 0.894], ["N", 0.7723, 0.2745, 0.8489], ["O", 0.9002, 0.7809, 0.7649], ["N", 0.79, 0.8479, 0.8217], ["O", 0.8726, 0.0656, 0.7733], ["La", 0.0145, 0.9677, 0.8028], ["N", 0.9799, 0.9959, 0.6342], ["N", 0.0427, 0.0546, 0.9198], ["N", 0.6958, 0.3738, 0.6352], ["O", 0.6713, 0.5731, 0.9066], ["O", 0.6679, 0.5236, 0.7432], ["O", 0.1875, 0.1561, 0.6774], ["La", 0.7276, 0.7107, 0.6541], ["Ti", 0.5871, 0.1925, 0.8697], ["Ti", 0.0982, 0.1077, 0.8823], ["La", 0.4631, 0.0781, 0.9362], ["La", 0.6937, 0.5685, 0.7896], ["O", 0.8213, 0.3065, 0.7443], ["O", 0.9994, 0.5209, 0.9588], ["N", 0.2978, 0.1406, 0.9562], ["La", 0.6318, 0.717, 0.9353], ["O", 0.5686, 0.6725, 0.8619], ["O", 0.0058, 0.4729, 0.6298], ["La", 0.0194, 0.2915, 0.7549], ["O", 0.9618, 0.6929, 0.9002], ["Ti", 0.0587, 0.7679, 0.7532], ["O", 0.4209, 0.6187, 0.9115], ["O", 0.2507, 0.2735, 0.8964], ["Ti", 0.2058, 0.218, 0.9367], ["O", 0.5917, 0.1811, 0.6833], ["O", 0.2388, 0.9149, 0.8978], ["O", 0.746, 0.9096, 0.8996], ["Ti", 0.2214, 0.248, 0.7114], ["La", 0.0932, 0.9136, 0.6591], ["O", 0.0752, 0.6072, 0.7527], ["O", 0.5725, 0.5225, 0.6849], ["Ti", 0.8233, 0.4532, 0.8375], ["N", 0.1064, 0.9832, 0.8555], ["La", 0.7948, 0.4657, 0.9308], ["O", 0.2474, 0.1527, 0.7931], ["O", 0.5299, 0.06, 0.7486], ["N", 0.424, 0.1694, 0.8487], ["La", 0.7169, 0.3918, 0.7144], ["La", 0.9753, 0.1828, 0.6564], ["O", 0.8273, 0.0715, 0.6999], ["La", 0.8842, 0.9298, 0.7263], ["La", 0.743, 0.0241, 0.8537], ["O", 0.1643, 0.8611, 0.7221], ["La", 0.0745, 0.8571, 0.9399], ["O", 0.502, 0.4971, 0.6301], ["O", 0.5343, 0.2949, 0.7887], ["N", 0.76, 0.1373, 0.6322], ["N", 0.4701, 0.6541, 0.9729], ["La", 0.1539, 0.6616, 0.8056], ["N", 0.2603, 0.8391, 0.958], ["O", 0.3994, 0.2886, 0.7194], ["La", 0.6438, 0.8594, 0.7866], ["O", 0.9244, 0.5235, 0.6857], ["Ti", 0.35, 0.5185, 0.8047], ["O", 0.1134, 0.13, 0.7392], ["O", 0.7061, 0.5176, 0.8449], ["Ti", 0.3956, 0.2534, 0.8156], ["Ti", 0.6271, 0.1819, 0.6442], ["O", 0.5756, 0.2793, 0.9015], ["N", 0.4415, 0.1138, 0.6251], ["O", 0.8812, 0.3012, 0.91], ["Ti", 0.8851, 0.5125, 0.6467], ["O", 0.9079, 0.8275, 0.6872], ["La", 0.8518, 0.106, 0.9317], ["N", 0.907, 0.681, 0.632], ["O", 0.6409, 0.2886, 0.9607], ["O", 0.64, 0.8202, 0.7342], ["O", 0.8451, 0.4694, 0.7997], ["N", 0.3931, 0.4105, 0.8274], ["La", 0.6874, 0.2067, 0.7854], ["N", 0.6726, 0.01, 0.9698], ["La", 0.4257, 0.7521, 0.8731], ["Ti", 0.1133, 0.7171, 0.8801], ["O", 0.1956, 0.3551, 0.6335], ["O", 0.3903, 0.7163, 0.6966], ["O", 0.9842, 0.1601, 0.865], ["O", 0.6206, 0.0122, 0.8129], ["O", 0.4902, 0.5957, 0.7775], ["La", 0.237, 0.5914, 0.9434], ["N", 0.5461, 0.0204, 0.8809], ["O", 0.8301, 0.6856, 0.9586], ["O", 0.1681, 0.4452, 0.792], ["N", 0.1947, 0.4037, 0.7139], ["La", 0.4821, 0.4423, 0.8781], ["O", 0.3007, 0.7172, 0.6268], ["N", 0.146, 0.321, 0.9568], ["O", 0.3617, 0.6721, 0.8215], ["La", 0.3296, 0.0796, 0.7529], ["La", 0.7997, 0.7501, 0.8688], ["La", 0.0272, 0.3834, 0.875], ["O", 0.2422, 0.817, 0.8474], ["La", 0.4897, 0.5707, 0.7255], ["O", 0.0066, 0.5693, 0.8499], ["Ti", 0.276, 0.9882, 0.8612], ["La", 0.5915, 0.977, 0.7079], ["O", 0.5991, 0.7852, 0.6313], ["La", 0.4425, 0.3115, 0.6581], ["La", 0.3655, 0.5966, 0.6501]]}, "structure_after_r2scan": {"lattice_angstrom": [[9.567, 5.524, 0.0], [-9.567, 5.524, 0.0], [0.0, 0.0, 47.406]], "sites_fractional": [["Ga", 0.0013, 0.4908, 0.5907], ["Ga", 0.1609, 0.827, 0.5833], ["Ga", 0.9959, 0.0008, 0.5948], ["Ga", 0.1729, 0.3346, 0.595], ["Ga", 0.3309, 0.6811, 0.5901], ["Ga", 0.3449, 0.1585, 0.5921], ["Ga", 0.5016, 0.5022, 0.5908], ["Ga", 0.6585, 0.8336, 0.5942], ["Ga", 0.4929, 0.011, 0.5929], ["Ga", 0.6694, 0.3418, 0.5932], ["Ga", 0.8462, 0.6681, 0.5932], ["Ga", 0.8187, 0.1598, 0.5936], ["N", 0.1582, 0.66, 0.5759], ["N", 0.3261, 0.9914, 0.5752], ["N", 0.1744, 0.1665, 0.581], ["N", 0.3342, 0.5085, 0.5795], ["N", 0.5005, 0.8455, 0.5785], ["N", 0.5009, 0.3345, 0.5782], ["N", 0.6739, 0.6698, 0.58], ["N", 0.8277, 0.9974, 0.5793], ["N", 0.6618, 0.1726, 0.5778], ["N", 0.8377, 0.5, 0.578], ["N", 0.9996, 0.838, 0.5776], ["N", 0.9992, 0.3222, 0.5794], ["Ga", 0.1655, 0.6641, 0.5352], ["Ga", 0.3345, 0.0007, 0.5351], ["Ga", 0.1678, 0.1667, 0.5388], ["Ga", 0.3327, 0.5003, 0.5378], ["Ga", 0.5015, 0.8363, 0.5375], ["Ga", 0.5008, 0.3334, 0.5372], ["Ga", 0.6684, 0.668, 0.5382], ["Ga", 0.8321, 0.9997, 0.5382], ["Ga", 0.6666, 0.1679, 0.5373], ["Ga", 0.8333, 0.4996, 0.5372], ["Ga", 0.9976, 0.8344, 0.5364], ["Ga", 0.9997, 0.3303, 0.538], ["N", 0.0, 0.5, 0.5236], ["N", 0.1667, 0.8333, 0.5236], ["N", 0.0, 0.0, 0.5236], ["N", 0.1667, 0.3333, 0.5236], ["N", 0.3333, 0.6667, 0.5236], ["N", 0.3333, 0.1667, 0.5236], ["N", 0.5, 0.5, 0.5236], ["N", 0.6667, 0.8333, 0.5236], ["N", 0.5, 0.0, 0.5236], ["N", 0.6667, 0.3333, 0.5236], ["N", 0.8333, 0.6667, 0.5236], ["N", 0.8333, 0.1667, 0.5236], ["Ga", 0.0, 0.5, 0.4823], ["Ga", 0.1667, 0.8333, 0.4823], ["Ga", 0.0, 0.0, 0.4823], ["Ga", 0.1667, 0.3333, 0.4823], ["Ga", 0.3333, 0.6667, 0.4823], ["Ga", 0.3333, 0.1667, 0.4823], ["Ga", 0.5, 0.5, 0.4823], ["Ga", 0.6667, 0.8333, 0.4823], ["Ga", 0.5, 0.0, 0.4823], ["Ga", 0.6667, 0.3333, 0.4823], ["Ga", 0.8333, 0.6667, 0.4823], ["Ga", 0.8333, 0.1667, 0.4823], ["N", 0.1667, 0.6667, 0.4688], ["N", 0.3333, 1.0, 0.4688], ["N", 0.1667, 0.1667, 0.4688], ["N", 0.3333, 0.5, 0.4688], ["N", 0.5, 0.8333, 0.4688], ["N", 0.5, 0.3333, 0.4688], ["N", 0.6667, 0.6667, 0.4688], ["N", 0.8333, 1.0, 0.4688], ["N", 0.6667, 0.1667, 0.4688], ["N", 0.8333, 0.5, 0.4688], ["N", 0.0, 0.8333, 0.4688], ["N", 1.0, 0.3333, 0.4688], ["Ga", 0.1667, 0.6667, 0.4275], ["Ga", 0.3333, 1.0, 0.4275], ["Ga", 0.1667, 0.1667, 0.4275], ["Ga", 0.3333, 0.5, 0.4275], ["Ga", 0.5, 0.8333, 0.4275], ["Ga", 0.5, 0.3333, 0.4275], ["Ga", 0.6667, 0.6667, 0.4275], ["Ga", 0.8333, 1.0, 0.4275], ["Ga", 0.6667, 0.1667, 0.4275], ["Ga", 0.8333, 0.5, 0.4275], ["Ga", 0.0, 0.8333, 0.4275], ["Ga", 1.0, 0.3333, 0.4275], ["N", 0.0, 0.5, 0.414], ["N", 0.1667, 0.8333, 0.414], ["N", 0.0, 0.0, 0.414], ["N", 0.1667, 0.3333, 0.414], ["N", 0.3333, 0.6667, 0.414], ["N", 0.3333, 0.1667, 0.414], ["N", 0.5, 0.5, 0.414], ["N", 0.6667, 0.8333, 0.414], ["N", 0.5, 0.0, 0.414], ["N", 0.6667, 0.3333, 0.414], ["N", 0.8333, 0.6667, 0.414], ["N", 0.8333, 0.1667, 0.414], ["Ga", 0.0, 0.5, 0.3727], ["Ga", 0.1667, 0.8333, 0.3727], ["Ga", 0.0, 0.0, 0.3727], ["Ga", 0.1667, 0.3333, 0.3727], ["Ga", 0.3333, 0.6667, 0.3727], ["Ga", 0.3333, 0.1667, 0.3727], ["Ga", 0.5, 0.5, 0.3727], ["Ga", 0.6667, 0.8333, 0.3727], ["Ga", 0.5, 0.0, 0.3727], ["Ga", 0.6667, 0.3333, 0.3727], ["Ga", 0.8333, 0.6667, 0.3727], ["Ga", 0.8333, 0.1667, 0.3727], ["N", 0.1667, 0.6667, 0.3592], ["N", 0.3333, 1.0, 0.3592], ["N", 0.1667, 0.1667, 0.3592], ["N", 0.3333, 0.5, 0.3592], ["N", 0.5, 0.8333, 0.3592], ["N", 0.5, 0.3333, 0.3592], ["N", 0.6667, 0.6667, 0.3592], ["N", 0.8333, 1.0, 0.3592], ["N", 0.6667, 0.1667, 0.3592], ["N", 0.8333, 0.5, 0.3592], ["N", 0.0, 0.8333, 0.3592], ["N", 1.0, 0.3333, 0.3592], ["H", 0.3333, 1.0, 0.3377], ["H", 0.1667, 0.1667, 0.3377], ["H", 0.3333, 0.5, 0.3377], ["H", 0.5, 0.8333, 0.3377], ["H", 0.6667, 0.6667, 0.3377], ["H", 0.6667, 0.1667, 0.3377], ["H", 0.8333, 0.5, 0.3377], ["H", 0.0, 0.8333, 0.3377], ["H", 1.0, 0.3333, 0.3377], ["Ga", 0.9965, 0.4999, 0.9979], ["Ga", 0.2025, 0.8347, 0.9967], ["Ga", 0.0023, 0.9965, 0.0076], ["Ga", 0.1583, 0.3287, 0.9986], ["Ga", 0.351, 0.6646, 0.0039], ["Ga", 0.3313, 0.1677, 0.9968], ["Ga", 0.4941, 0.5182, 0.9998], ["Ga", 0.6503, 0.8358, 0.9975], ["Ga", 0.519, 0.0016, 0.0005], ["Ga", 0.6604, 0.3299, 0.999], ["Ga", 0.8324, 0.6681, 0.9985], ["Ga", 0.8144, 0.1492, 0.9992], ["N", 0.1733, 0.66, 0.0128], ["N", 0.3487, 0.01, 0.0124], ["N", 0.1671, 0.1666, 0.0137], ["N", 0.3204, 0.4856, 0.0164], ["N", 0.4995, 0.837, 0.0174], ["N", 0.4964, 0.3418, 0.0106], ["N", 0.672, 0.6751, 0.0133], ["N", 0.8336, 0.9937, 0.014], ["N", 0.668, 0.1733, 0.0156], ["N", 0.8302, 0.5003, 0.0121], ["N", 0.0139, 0.8317, 0.0102], ["N", 0.9876, 0.3252, 0.0112], ["Ga", 0.1672, 0.6654, 0.0541], ["Ga", 0.3362, 0.002, 0.0537], ["Ga", 0.1695, 0.1696, 0.0551], ["Ga", 0.3317, 0.4976, 0.0561], ["Ga", 0.5005, 0.8345, 0.0568], ["Ga", 0.4993, 0.3349, 0.0531], ["Ga", 0.6675, 0.6682, 0.0541], ["Ga", 0.8313, 0.9991, 0.0553], ["Ga", 0.6666, 0.1677, 0.0555], ["Ga", 0.8325, 0.4992, 0.0537], ["Ga", 0.002, 0.8304, 0.0542], ["Ga", 0.9981, 0.3323, 0.0533], ["N", 0.0, 0.5, 0.0683], ["N", 0.1667, 0.8333, 0.0683], ["N", 0.0, 0.0, 0.0683], ["N", 0.1667, 0.3333, 0.0683], ["N", 0.3333, 0.6667, 0.0683], ["N", 0.3333, 0.1667, 0.0683], ["N", 0.5, 0.5, 0.0683], ["N", 0.6667, 0.8333, 0.0683], ["N", 0.5, 0.0, 0.0683], ["N", 0.6667, 0.3333, 0.0683], ["N", 0.8333, 0.6667, 0.0683], ["N", 0.8333, 0.1667, 0.0683], ["Ga", 0.0, 0.5, 0.1096], ["Ga", 0.1667, 0.8333, 0.1096], ["Ga", 0.0, 0.0, 0.1096], ["Ga", 0.1667, 0.3333, 0.1096], ["Ga", 0.3333, 0.6667, 0.1096], ["Ga", 0.3333, 0.1667, 0.1096], ["Ga", 0.5, 0.5, 0.1096], ["Ga", 0.6667, 0.8333, 0.1096], ["Ga", 0.5, 0.0, 0.1096], ["Ga", 0.6667, 0.3333, 0.1096], ["Ga", 0.8333, 0.6667, 0.1096], ["Ga", 0.8333, 0.1667, 0.1096], ["N", 0.1667, 0.6667, 0.1231], ["N", 0.3333, 1.0, 0.1231], ["N", 0.1667, 0.1667, 0.1231], ["N", 0.3333, 0.5, 0.1231], ["N", 0.5, 0.8333, 0.1231], ["N", 0.5, 0.3333, 0.1231], ["N", 0.6667, 0.6667, 0.1231], ["N", 0.8333, 1.0, 0.1231], ["N", 0.6667, 0.1667, 0.1231], ["N", 0.8333, 0.5, 0.1231], ["N", 0.0, 0.8333, 0.1231], ["N", 1.0, 0.3333, 0.1231], ["Ga", 0.1667, 0.6667, 0.1644], ["Ga", 0.3333, 1.0, 0.1644], ["Ga", 0.1667, 0.1667, 0.1644], ["Ga", 0.3333, 0.5, 0.1644], ["Ga", 0.5, 0.8333, 0.1644], ["Ga", 0.5, 0.3333, 0.1644], ["Ga", 0.6667, 0.6667, 0.1644], ["Ga", 0.8333, 1.0, 0.1644], ["Ga", 0.6667, 0.1667, 0.1644], ["Ga", 0.8333, 0.5, 0.1644], ["Ga", 0.0, 0.8333, 0.1644], ["Ga", 1.0, 0.3333, 0.1644], ["N", 0.0, 0.5, 0.1779], ["N", 0.1667, 0.8333, 0.1779], ["N", 0.0, 0.0, 0.1779], ["N", 0.1667, 0.3333, 0.1779], ["N", 0.3333, 0.6667, 0.1779], ["N", 0.3333, 0.1667, 0.1779], ["N", 0.5, 0.5, 0.1779], ["N", 0.6667, 0.8333, 0.1779], ["N", 0.5, 0.0, 0.1779], ["N", 0.6667, 0.3333, 0.1779], ["N", 0.8333, 0.6667, 0.1779], ["N", 0.8333, 0.1667, 0.1779], ["Ga", 0.0, 0.5, 0.2191], ["Ga", 0.1667, 0.8333, 0.2191], ["Ga", 0.0, 0.0, 0.2191], ["Ga", 0.1667, 0.3333, 0.2191], ["Ga", 0.3333, 0.6667, 0.2191], ["Ga", 0.3333, 0.1667, 0.2191], ["Ga", 0.5, 0.5, 0.2191], ["Ga", 0.6667, 0.8333, 0.2191], ["Ga", 0.5, 0.0, 0.2191], ["Ga", 0.6667, 0.3333, 0.2191], ["Ga", 0.8333, 0.6667, 0.2191], ["Ga", 0.8333, 0.1667, 0.2191], ["N", 0.1667, 0.6667, 0.2326], ["N", 0.3333, 1.0, 0.2326], ["N", 0.1667, 0.1667, 0.2326], ["N", 0.3333, 0.5, 0.2326], ["N", 0.5, 0.8333, 0.2326], ["N", 0.5, 0.3333, 0.2326], ["N", 0.6667, 0.6667, 0.2326], ["N", 0.8333, 1.0, 0.2326], ["N", 0.6667, 0.1667, 0.2326], ["N", 0.8333, 0.5, 0.2326], ["N", 0.0, 0.8333, 0.2326], ["N", 1.0, 0.3333, 0.2326], ["H", 0.3333, 1.0, 0.2542], ["H", 0.1667, 0.1667, 0.2542], ["H", 0.3333, 0.5, 0.2542], ["H", 0.5, 0.8333, 0.2542], ["H", 0.6667, 0.6667, 0.2542], ["H", 0.6667, 0.1667, 0.2542], ["H", 0.8333, 0.5, 0.2542], ["H", 0.0, 0.8333, 0.2542], ["H", 1.0, 0.3333, 0.2542], ["N", 0.1662, 0.8577, 0.7828], ["La", 0.1498, 0.5886, 0.7078], ["N", 0.1875, 0.618, 0.8949], ["N", 0.763, 0.2593, 0.848], ["O", 0.9024, 0.7722, 0.7619], ["N", 0.7806, 0.8012, 0.8167], ["O", 0.8656, 0.0623, 0.7785], ["La", 0.0064, 0.9579, 0.8006], ["N", 0.9756, 0.9854, 0.634], ["N", 0.0198, 0.0409, 0.9234], ["N", 0.6927, 0.369, 0.6352], ["O", 0.6722, 0.5685, 0.9064], ["O", 0.6612, 0.507, 0.7421], ["O", 0.1751, 0.1446, 0.6786], ["La", 0.7209, 0.6987, 0.6542], ["Ti", 0.5852, 0.188, 0.8709], ["Ti", 0.0767, 0.091, 0.8857], ["La", 0.4527, 0.0746, 0.9363], ["La", 0.7029, 0.5649, 0.7887], ["O", 0.8265, 0.3004, 0.746], ["O", 0.0027, 0.5305, 0.9595], ["N", 0.2903, 0.1389, 0.9569], ["La", 0.6329, 0.7087, 0.9353], ["O", 0.5585, 0.6566, 0.8604], ["O", 0.0053, 0.4702, 0.6296], ["La", 0.0197, 0.286, 0.759], ["O", 0.9624, 0.6903, 0.9009], ["Ti", 0.0654, 0.7655, 0.7523], ["O", 0.4173, 0.5974, 0.9111], ["O", 0.2306, 0.2586, 0.8981], ["Ti", 0.1896, 0.2093, 0.9386], ["O", 0.5869, 0.171, 0.6831], ["O", 0.2355, 0.9224, 0.898], ["O", 0.7225, 0.8843, 0.8971], ["Ti", 0.2089, 0.2337, 0.7129], ["La", 0.0869, 0.9023, 0.6599], ["O", 0.0867, 0.6064, 0.7528], ["O", 0.5498, 0.5146, 0.6838], ["Ti", 0.8231, 0.443, 0.8379], ["N", 0.0826, 0.9737, 0.8563], ["La", 0.7952, 0.4639, 0.9303], ["O", 0.2474, 0.1446, 0.7949], ["O", 0.5312, 0.0589, 0.7486], ["N", 0.4155, 0.1563, 0.8505], ["La", 0.7143, 0.3711, 0.7156], ["La", 0.965, 0.1672, 0.6567], ["O", 0.809, 0.0476, 0.6979], ["La", 0.8752, 0.9186, 0.7262], ["La", 0.7366, 0.0214, 0.8527], ["O", 0.172, 0.8735, 0.723], ["La", 0.0684, 0.8469, 0.9403], ["O", 0.4972, 0.4891, 0.6295], ["O", 0.5357, 0.2883, 0.7916], ["N", 0.758, 0.1358, 0.6322], ["N", 0.4722, 0.6556, 0.9731], ["La", 0.1503, 0.655, 0.8062], ["N", 0.2653, 0.8438, 0.9585], ["O", 0.3871, 0.2768, 0.7204], ["La", 0.6287, 0.8374, 0.7875], ["O", 0.9164, 0.5082, 0.6856], ["Ti", 0.3466, 0.5089, 0.8076], ["O", 0.1003, 0.1183, 0.7412], ["O", 0.7001, 0.4991, 0.8451], ["Ti", 0.3936, 0.2472, 0.8176], ["Ti", 0.6219, 0.1762, 0.6442], ["O", 0.5734, 0.2803, 0.9016], ["N", 0.4381, 0.1119, 0.6253], ["O", 0.8922, 0.3185, 0.9103], ["Ti", 0.8813, 0.5043, 0.6467], ["O", 0.8988, 0.8134, 0.6877], ["La", 0.8154, 0.0922, 0.9259], ["N", 0.9042, 0.6738, 0.6322], ["O", 0.6403, 0.2866, 0.9608], ["O", 0.6313, 0.809, 0.7362], ["O", 0.8566, 0.4672, 0.8005], ["N", 0.3709, 0.3919, 0.8316], ["La", 0.6842, 0.1938, 0.7868], ["N", 0.6717, 0.0074, 0.9697], ["La", 0.4338, 0.7494, 0.8745], ["Ti", 0.1123, 0.7122, 0.8802], ["O", 0.1934, 0.3467, 0.6341], ["O", 0.3843, 0.706, 0.6967], ["O", 0.9594, 0.1483, 0.8722], ["O", 0.6057, 0.9939, 0.8138], ["O", 0.4826, 0.5741, 0.7794], ["La", 0.2359, 0.5832, 0.9437], ["N", 0.568, 0.0288, 0.8863], ["O", 0.8256, 0.6812, 0.9592], ["O", 0.1638, 0.4387, 0.7954], ["N", 0.1895, 0.3929, 0.7162], ["La", 0.4713, 0.4295, 0.8807], ["O", 0.3024, 0.715, 0.6268], ["N", 0.1555, 0.3311, 0.9584], ["O", 0.3622, 0.6689, 0.8224], ["La", 0.3308, 0.0765, 0.7544], ["La", 0.79, 0.7337, 0.8661], ["La", 0.0419, 0.3858, 0.8761], ["O", 0.2348, 0.814, 0.8481], ["La", 0.481, 0.5525, 0.7268], ["O", 0.0038, 0.5612, 0.8519], ["Ti", 0.2552, 0.9822, 0.8608], ["La", 0.576, 0.9577, 0.7082], ["O", 0.6001, 0.782, 0.6313], ["La", 0.4293, 0.3025, 0.6582], ["La", 0.3641, 0.5907, 0.6501]]}, "definitions": "The barrier for holes is the channel's valence edge less the insulator's, and that for electrons is the insulator's conduction edge less the channel's. By our own rule, the glass's valence edge passes over one filled level for every 20 anions, which in oxides usually puts it 0.2 to 0.7 eV under the highest, and with nitrogen can put it further. Its conduction edge passes over up to as many empty levels that are spread over fewer than ten atoms.", "run_times": ["r²SCAN and HSE06 on the channel's crystal (4 atoms): 11 s on 16 vCPUs (Intel Xeon).", "melt, quench and vibrations of the glass with PET-MAD, 6 runs (97 atoms): 1,618 to 2,582 s each on 4 vCPUs (AMD EPYC).", "r²SCAN relaxation of the glass in the DFT code, 6 runs (97 atoms): 433 to 887 s each on 16 vCPUs (AMD EPYC, Intel Xeon).", "levels of the glass in the DFT code, once with HSE06 and twice with dielectric-dependent PBE0, 6 runs (97 atoms): 292 to 486 s each on 16 vCPUs (AMD EPYC, Intel Xeon).", "melt and quench of the insulator on the channel with PET-MAD, 10 runs (273 atoms): 710 to 1,673 s each on 16 vCPUs (AMD EPYC, Intel Xeon).", "r²SCAN relaxation of the stack in the DFT code, 10 runs (363 atoms): 516 to 1,423 s each on 16 vCPUs (AMD EPYC, Intel Xeon)."]}